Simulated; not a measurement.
{"formula": "La2Mg4CoPt", "space_group": "Amm2", "property": "relaxed structure and formation energy", "method": {"name": "r²SCAN", "program": "dft", "known_error": "On magnetic metals in our tests, it missed measured formation enthalpies by 0.08 eV per atom and volumes by 2% on average. Its competing phases and elements may have used any of our builds. Put on one zero, their energies agreed within 0.13 meV per atom in nine of ten, but about one magnetic run in fifty ended in another state."}, "notes": ["The values with spin–orbit coupling rest on a further run, with no atom moved and the spins started along c. All the others leave it out.", "The hull is built from a list of measured and predicted phases of these elements, in the same method. Most of those were relaxed by a learned potential and then loosely by DFT, which in a few left the potential's cell as it was.", "In our tests the cohesive energies of 22 transition metals missed by 0.4 eV per atom on average, and a compound carries its elements' errors in proportion.", "The states at the Fermi level are averaged over about 0.1 eV.", "A label such as La1 counts that element's sites, in the structure's order.", "Our list of phases has no other structure of this formula, so none was compared.", "r²SCAN puts the magnetic metals Cr, Fe and Co too low in energy beside many of their compounds, so one that has been made can seem unstable, most of all where that element is among its competing phases. In our tests, the formation energies of CoSb, Co₂P, Zr₂Co, HfCo₂, FeGe, FeSi and Cr₃Si lay about 0.1 to 0.2 eV per atom above measured ones, but those of Pt's alloys with Cr or Fe (CrPt₃, FePt, FePt₃ and Fe₃Pt) lay about as far below.", "r²SCAN can give a metal moments that are too large, or that the real one lacks, and can choose the wrong order."], "values": {"formation_energy_eV_per_atom": -0.376, "energy_above_hull_meV_per_atom": 60, "cohesive_energy_eV_per_atom": 3.51, "band_gap_eV": 0.0, "states_at_fermi_level_per_eV_per_atom": 0.52, "unenhanced_sommerfeld_coefficient_mJ_per_K2_per_mol_of_atoms": 1.22, "density_g_per_cm3": 5.57, "volume_Å3_per_atom": 23.42, "magnetic_order": "ferromagnetic", "kind_of_order_is_decided_in_this_method": true, "net_moment_μB_per_formula_unit": 1.29, "formation_energy_with_spin_orbit_eV_per_atom": -0.369, "band_gap_with_spin_orbit_eV": 0.0, "states_at_fermi_level_with_spin_orbit_per_eV_per_atom": 0.52, "dimensions_of_bonding": 3, "is_polar": true, "nearest_neighbours_Å": {"Mg–Co": 2.79, "Mg–Pt": 2.79, "La–Co": 2.95, "La–Pt": 2.99}, "neighbours": {"La1": "3 Co (1 at 2.95 and 2 at 3.09 Å) and 10 Mg (2 at 3.41, 4 at 3.49 and 4 at 3.51 Å)", "La2": "3 Pt (1 at 2.99 and 2 at 3.07 Å) and 10 Mg (2 at 3.38 and 8 at 3.50 Å)", "Mg1": "2 Co at 2.79 Å, 1 Pt at 2.84 Å, 4 Mg (2 at 3.03, 1 at 3.31 and 1 at 3.39 Å) and 5 La (1 at 3.41, 2 at 3.49 and 2 at 3.50 Å)", "Mg2": "2 Pt at 2.79 Å, 1 Co at 2.86 Å, 4 Mg (2 at 3.03, 1 at 3.29 and 1 at 3.39 Å) and 5 La (1 at 3.38, 2 at 3.50 and 2 at 3.51 Å)", "Co": "6 Mg (4 at 2.79 and 2 at 2.86 Å) and 3 La (1 at 2.95 and 2 at 3.09 Å)", "Pt": "6 Mg (4 at 2.79 and 2 at 2.84 Å) and 3 La (1 at 2.99 and 2 at 3.07 Å)"}, "lowest_mixture_of_other_formulas": [{"formula": "LaMg3", "space_group": "Fm-3m", "share_of_atoms": 0.5, "formation_energy_eV_per_atom": -0.152, "structure_is_from": "the Materials Project"}, {"formula": "LaMgPt", "space_group": "P-62m", "share_of_atoms": 0.375, "formation_energy_eV_per_atom": -0.959, "structure_is_by_analogy": true}, {"formula": "Co", "share_of_atoms": 0.125}], "energy_above_that_mixture_meV_per_atom": 60}, "structure": {"cell": {"a": 8.472, "b": 4.258, "c": 10.389}, "sites": [["La", "2a", 0, 0, 0], ["La", "2b", 0.5, 0, 0.1158], ["Mg", "4c", 0.1953, 0, 0.7133], ["Mg", "4c", 0.306, 0, 0.4], ["Co", "2a", 0, 0, 0.284], ["Pt", "2b", 0.5, 0, 0.8282]], "relaxed_in": "r²SCAN", "before_relaxation": {"source": "a calculated one from the Open Quantum Materials Database", "space_group": "Amm2", "cell": {"a": 8.323, "b": 4.248, "c": 10.304}, "sites": [["La", "2a", 0, 0, 0], ["La", "2b", 0.5, 0, 0.1212], ["Mg", "4c", 0.1908, 0, 0.7141], ["Mg", "4c", 0.301, 0, 0.4049], ["Co", "2a", 0, 0, 0.2855], ["Pt", "2b", 0.5, 0, 0.8337]]}}, "notes_on_the_results": {"notes": ["DFT reaches this structure both by itself and after a learned potential has taken the relaxation's first steps. No distortion of lower symmetry was looked for, except any that an order of spins or orbitals brings, so the crystal may be unstable against one.", "The formation energy is relative to double hcp La, hcp Mg, ferromagnetic fcc Co (lower in r²SCAN than its usual form) and fcc Pt."]}, "run_times": {"relaxation_and_ground_state": ["The learned potential PET-OMat, first guess at the structure, which DFT may not use (8 atoms): 12 s on 4 vCPUs (AMD EPYC).", "r²SCAN single point, 6 runs (8 atoms): from 16 s (240 k-points, light settings) to 49 s (288 k-points, spin-polarised, light settings) on 4 vCPUs (AMD EPYC), summing to 3.1 min.", "r²SCAN single point, 10 runs (spin-polarised): from 18 s (16 atoms, 120 k-points, light settings) to 3.4 min (32 atoms, 150 k-points) on 16 vCPUs (AMD EPYC), summing to 9.6 min.", "r²SCAN relaxation, 3 runs (spin-polarised): from 16 s (8 atoms, 80 k-points, 4 steps) to 2.2 min (16 atoms, 300 k-points, 5 steps) on 16 vCPUs (AMD EPYC), summing to 4.0 min.", "r²SCAN single point with band energies (8 atoms, 600 k-points, bands at 204 k-points, spin-polarised): 51 s on 16 vCPUs (AMD EPYC).", "r²SCAN single point with density of states (8 atoms, 108 k-points, 864-point k-mesh for the density of states, spin-polarised): 21 s on 16 vCPUs (AMD EPYC).", "r²SCAN+SOC single point with density of states (8 atoms, 108 k-points, 864-point k-mesh for the density of states): 48 s on 16 vCPUs (AMD EPYC).", "Together these used 4.4 vCPU-hours."]}}